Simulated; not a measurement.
{"formula": "GeSiSe3", "space_group": "C2/m", "property": "point defect", "of": {"defect": "Se on Si's site"}, "method": {"name": "HSE06 supercell at one k-point, with the atoms held where r²SCAN+rVV10 left them after a search in PBEsol, and corrected for its size", "program": "VASP 6.6.1, with our DFT code for the band gap and the permittivities, and pydefect 0.10.1 for the correction", "known_error": "This sort of defect wasn't checked systematically, but donors' levels deeper than 0.1 eV were 0.3 eV from measured ones on average, and anion vacancies' 0.5 eV; it binds localised holes less deeply than our study in r²SCAN, by up to 2 eV in the widest gaps."}, "notes": ["Charges from +2 to −2 were calculated, in a supercell of 50 atoms whose images lie 10.9 Å apart. There, at one mean-value k-point, away from Γ, VASP relaxed 19 defect structures with PBEsol, and then, with r²SCAN+rVV10, the best at each charge that the defect held. A relaxation stops, often at its first step in the second functional, once it is predicted to gain under 4 meV more in the first or 8 meV in the second, and that gain is counted. One that runs out of steps may have up to 50 meV left. The size correction (after Kumagai and Oba) uses a static permittivity of 7.3 to 11.8 by axis.", "Only the nearest neighbours are listed, so longer bonds may be left out."], "caution": "Some of these results are doubtful; see the notes after them.", "structure": {"cell": {"a": 11.943, "b": 3.627, "c": 11.646, "beta": 91.08}, "sites": [["Ge", "4i", 0.101, 0, 0.1245], ["Si", "4i", 0.3911, 0, 0.296], ["Se", "4i", 0.1478, 0, 0.5868], ["Se", "4i", 0.312, 0, 0.1205], ["Se", "4i", 0.4155, 0, 0.7193]], "relaxed_in": "r²SCAN+rVV10", "starting_structure": "a calculated one from the Alexandria database"}, "values": {"host_band_gap_eV": 1.54, "stable_charges": [0, -1, -2], "further_charges_may_be_stable": true, "transition_levels": [{"charges": "0/-1", "above_valence_band_eV": 0.43, "below_conduction_band_eV": 1.11}, {"charges": "-1/-2", "above_valence_band_eV": 0.66, "below_conduction_band_eV": 0.89}]}, "ground_state": {"method": "r²SCAN+rVV10", "program": "our DFT code", "energy_above_hull_meV_per_atom": 63, "magnetic_order": "none"}, "notes_on_the_results": {"notes": ["VASP then ran HSE06 on four of the defect's structures and on the perfect cell, with the atoms held. Those are the states that were stable in r²SCAN or might become so, and the hybrid hasn't tested any other charge. The valence-band top is the perfect cell's highest level, moved by r²SCAN's step from its k-point to the true top, and the gap of 1.5 eV is HSE06's by our DFT code.", "As the Fermi level rises through the gap, the defect's charge goes from 0 to −1, then −2. (0/−1) lies 0.43 eV above the valence-band top and 1.11 eV below the conduction-band bottom. (−1/−2) lies 0.66 eV above the valence-band top and 0.89 eV below the conduction-band bottom. No positive state was found to be stable in the gap.", "Counting from the valence-band top, the study from r²SCAN+rVV10's energies, in the same gap, has (0/−1) unsettled at 0.45 eV; (−1/−2) at 0.72 eV. That study's energy at a charge of −1 isn't plain r²SCAN's, whose self-interaction tends to spread a carrier. The trapped hole's energy is taken from its orbital, as calculated in the same structure without that carrier.", "At a charge of 0, it has 4 Se at 2.40 to 2.74 Å, where Si had 4 Se at 2.24 to 2.32 Å. At a charge of −1, with one unpaired electron and 76% of the atoms' spin on two Se, it has 3 Se at 2.45 to 2.75 Å, where Si had 4 Se at 2.24 to 2.32 Å (of which 1 Se is now 3.18 Å away), and lies 0.6 Å off the site. At a charge of −2, it has 3 Se at 2.44 to 2.71 Å, where Si had 4 Se at 2.24 to 2.32 Å (of which 1 Se is now 3.48 Å away), and lies 0.8 Å off the site.", "With self-interaction taken out, the study in r²SCAN traps a hole 0.72 eV from the valence-band top, at a charge of −1. Methods can differ by half an eV or more on such a carrier, even on one structure.", "At a charge of +2 at least one starting structure didn't settle, or rearranged the whole cell, and is left out.", "The study in r²SCAN has this doubt. By a count of its electrons it could be a donor, but no run at a positive charge gave a state that is counted. r²SCAN's valence band lies above HSE06's, and may cover a donor level. So any level near that band may be wrong, and a positive charge may be stable.", "The charge −1 is stable by only 0.12 eV, which is within this method's error, so it may not be stable at all.", "The remaining notes are on the crystal's structure and ground state.", "At its size, the gap in r²SCAN+rVV10 is typically 20 to 40% too narrow, by our tests, and can be under half the real one."]}, "run_times": {"this_property": ["Our DFT code, r²SCAN single point, 2 runs (10 atoms): 9 s (48 k-points) and 18 s (160 k-points) on 4 vCPUs (Intel Xeon 6975P-C).", "Our DFT code, r²SCAN single point with band energies, 3 runs (10 atoms, 48 k-points): from 9 s (bands at 10 k-points) to 17 s (bands at 31 k-points) on 4 vCPUs (Intel Xeon), summing to 42 s.", "Our DFT code, HSE06 single point with band energies (10 atoms, 96 k-points, bands at 2 k-points): 35 min on 16 vCPUs (AMD EPYC).", "Our DFT code, r²SCAN single point with band energies (10 atoms, 96 k-points, bands at 4 k-points): 15 s on 4 vCPUs (AMD EPYC).", "Our DFT code, r²SCAN DFPT Γ-point phonons, permittivity and Born charges with their ground state (10 atoms, 96 k-points, 324-point k-mesh for the density and further k-points of its own for the field's response): 1.9 min on 16 vCPUs (AMD EPYC).", "pydefect, finite-size charge corrections, 25 runs: 2 to 4 s each on 4 vCPUs, summing to 65 s.", "Its runs, timed or not, include those on the perfect crystal, and the semilocal search for the defect's structures."]}}